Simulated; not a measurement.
{"formula": "Cs4UNp3Se8", "space_group": "R-3m", "property": "magnetic ground state among collinear orders", "method": {"name": "r²SCAN+rVV10", "program": "dft", "known_error": "On compounds of Ce, Yb and the actinides in our tests, it told rightly whether a magnet has a net moment or is an antiferromagnet in 29 of 41, and gave moments to 30 of 43 that have no magnetic order."}, "notes": ["The moments are spins alone, and a site's is that within a sphere whose radius is about 0.4 of its atom's shortest bond.", "A label such as Se1 counts that element's sites, in the structure's order.", "The values with spin–orbit coupling rest on a further run, with no atom moved and the spins started along c. All the others leave it out. A small change in an actinide's spin doesn't show that the coupling matters little.", "The polarisation is averaged over about 0.1 eV.", "A partly filled 5f shell has several states in r²SCAN, and a calculation can end in one that is up to 0.1 eV per atom above the lowest, with another gap and another ranking of the magnetic orders.", "The moments on uranium and neptunium are the spins alone, without the orbital moment, which opposes the spin and is usually as large or larger. The real moments on uranium and neptunium, and their order, may be quite different, or they may vanish.", "r²SCAN+rVV10 can give a metal moments that are too large, or that the real one lacks, and can choose the wrong order."], "caution": "Some of these results are doubtful; see the notes after them.", "values": {"magnetic_order": "ferromagnetic", "kind_of_order_is_decided_in_this_method": true, "net_moment_μB_per_formula_unit": 15.0, "magnetisation_T": 0.32, "site_moments_μB": {"U": 2.62, "Np": 3.77, "Se1": -0.05, "Se2": -0.04}, "spin_polarisation_at_fermi_level_percent": 100, "whole_band_gap_of_the_insulating_spin_eV": 2.75, "with_spin_orbit": {"sizes_of_spin_moments_μB": {"U": 2.46, "Np": 3.62}, "net_spin_moment_μB_per_formula_unit": 14.49}, "without_it_on_the_same_k_points": {"sizes_of_spin_moments_μB": {"U": 2.62, "Np": 3.77}, "net_spin_moment_μB_per_formula_unit": 15.0}, "list_of_orders": [{"order": "parallel spins", "energy_meV_per_magnetic_atom": 0}, {"order": "spins opposed in 1/3 of the Np–U pairs at 4.33 Å, 2/3 of the Np–Np pairs at 4.33 Å and 1/3 of the Np–U pairs at 8.71 Å", "energy_meV_per_magnetic_atom": 9.1}, {"order": "spins opposed in 1/3 of the Np–U pairs at 4.33 Å, 1/3 of the Np–Np pairs at 4.33 Å and 1/3 of the Np–U pairs at 8.71 Å", "energy_meV_per_magnetic_atom": 11.1}, {"order": "spins opposed in all of the Np–U pairs at 4.33 Å, none of the Np–Np pairs at 4.33 Å and none of the Np–U pairs at 8.71 Å", "energy_meV_per_magnetic_atom": 17.2}]}, "structure": {"cell": {"a": 8.663, "c": 25.023}, "sites": [["Cs", "3a", 0, 0, 0], ["Cs", "9e", 0.5, 0, 0], ["U", "3b", 0, 0, 0.5], ["Np", "9d", 0.5, 0, 0.5], ["Se", "6c", 0, 0, 0.2303], ["Se", "18h", 0.1661, 0.8339, 0.5636]], "relaxed_in": "r²SCAN+rVV10", "starting_structure": "a calculated one from the Alexandria database"}, "ground_state": {"method": "r²SCAN+rVV10", "program": "dft", "energy_above_hull_meV_per_atom": 0}, "notes_on_the_results": {"notes": ["By their coarse meshes of k-points, the list's energies can be several meV off.", "This is the lowest state found from eight collinear starts. The list's distances and energies, per U or Np atom, are from rougher runs with fewer k-points, on the structure relaxed from parallel spins. The list leaves out further states, from +14.2 up.", "It is a half-metal, with its gap in the minority spin. r²SCAN puts the filled 5f levels of uranium and neptunium too high and the empty ones too low, which can close a gap, and then makes its magnetic order and spin polarisation unreliable.", "The ground state's bands, in r²SCAN+rVV10, touch or overlap only slightly, and that functional can close a real gap.", "Spin–orbit coupling takes the ground state's density of states at the Fermi level from 0.04 to 0.20 per eV per atom."]}}